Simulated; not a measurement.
{"formula": "Hf2Pt2InBi", "space_group": "I-42d", "property": "phonon spectrum", "method": {"name": "harmonic phonons by finite displacements in r²SCAN", "program": "The DFT code for the forces and phonopy 4.13 for the interpolation, with our own scripts for the force constants and sums", "known_error": "In our tests of r²SCAN on insulators without moments, the highest optical frequency at Γ, without any longitudinal shift, was typically 1.3% from the measured one (91 crystals) and the entropy at 298 K 1.2% (62), with nine in ten within about 6 and 4%, but one soft polar mode was 30% too low."}, "notes": ["The force constants are from frozen waves at 4 distinct wavevectors, on a superlattice that is at least 12 Å across.", "The LO–TO splitting is from Born charges and ε∞ found by perturbation theory with r²SCAN.", "The sums over the modes are given whether or not the crystal survives to each temperature, and leave out anharmonicity and thermal expansion.", "An instability between the calculated wavevectors could be missed, as could a weak one to a uniform strain.", "The Debye temperature is that of a Debye spectrum with the same mean frequency, and can lie far from the usual one, which rests on the sound waves.", "The dispersion's lines are in the reciprocal axes of the conventional cell, and run from Γ up to the wave that doubles the primitive cell. A point with * is interpolated, which is least sure for the lowest branches, and can make a real mode imaginary. At ζ = 0 the longitudinal modes have their shift for that direction.", "Wavevectors q are in the reciprocal axes of the conventional cell.", "The vibrations are calculated without spin–orbit coupling, which can shift them with such heavy atoms.", "The remaining notes are on the crystal's structure and ground state.", "In an intermetallic compound, boride, carbide or silicide of a transition metal, the gap in r²SCAN can be too wide as well as too narrow.", "With spin–orbit coupling a gap in r²SCAN is usually too narrow, so it needn't be nearer the real one than the gap without."], "values": {"has_imaginary_modes": false, "highest_frequency_cm-1": 182, "optical_frequencies_at_gamma_cm-1": [79, 79, 85, 86, 86, 95, 96, 96, 106, 106, 106, 111, 111, 117, 118, 132, 135, 136, 141, 141, 144, 153, 155, 155, 157, 166, 166, 172, 175, 175, 178, 178, 182], "frequencies_at_zone_boundary_cm-1": {"q = (0, 0, 1)": [52, 52, 52, 52, 84, 84, 84, 84, 91, 91, 93, 93, 111, 111, 112, 112, 120, 120, 130, 130, 132, 132, 140, 140, 158, 158, 164, 164, 167, 167, 173, 173, 177, 177, 181, 181], "q = (1/2, 0, 1/2)": [56, 56, 60, 61, 80, 82, 85, 86, 96, 100, 102, 104, 109, 112, 115, 117, 119, 126, 126, 129, 133, 137, 139, 142, 152, 154, 160, 161, 164, 166, 168, 173, 175, 176, 180, 181], "q = (1/2, 1/2, 0)": [66, 66, 70, 70, 70, 70, 75, 75, 108, 108, 115, 115, 116, 116, 121, 121, 122, 122, 126, 126, 138, 138, 146, 146, 153, 153, 155, 155, 161, 161, 166, 166, 169, 169, 181, 181]}, "dispersion_cm-1": {"(ζ, 0, 0)": {"ζ = 0": [0, 0, 0, 79, 79, 85, 86, 86, 95, 96, 96, 106, 106, 106, 111, 111, 117, 118, 132, 135, 136, 141, 143, 144, 153, 155, 157, 161, 166, 170, 172, 175, 176, 178, 181, 182], "ζ = 1/2*": [52, 53, 68, 69, 72, 73, 86, 93, 94, 95, 105, 108, 109, 115, 116, 118, 119, 119, 127, 130, 132, 135, 142, 144, 151, 153, 159, 160, 165, 167, 167, 174, 175, 176, 180, 181], "ζ = 1": [52, 52, 52, 52, 84, 84, 84, 84, 91, 91, 93, 93, 111, 111, 112, 112, 120, 120, 130, 130, 132, 132, 140, 140, 158, 158, 164, 164, 167, 167, 173, 173, 177, 177, 181, 181]}, "(ζ, ζ, 0)": {"ζ = 0": [0, 0, 0, 79, 79, 85, 86, 86, 95, 96, 96, 106, 106, 106, 111, 111, 117, 118, 132, 135, 136, 141, 143, 144, 153, 155, 157, 161, 166, 170, 172, 175, 176, 178, 181, 182], "ζ = 1/4*": [35, 39, 71, 77, 77, 81, 82, 85, 88, 96, 103, 106, 110, 113, 116, 118, 119, 122, 131, 133, 136, 138, 141, 145, 151, 156, 157, 159, 164, 166, 170, 171, 174, 175, 179, 181], "ζ = 1/2": [66, 66, 70, 70, 70, 70, 75, 75, 108, 108, 115, 115, 116, 116, 121, 121, 122, 122, 126, 126, 138, 138, 146, 146, 153, 153, 155, 155, 161, 161, 166, 166, 169, 169, 181, 181]}, "(0, 0, ζ)": {"ζ = 0": [0, 0, 0, 79, 79, 85, 86, 86, 96, 96, 96, 106, 106, 106, 111, 111, 117, 118, 132, 136, 137, 141, 141, 144, 153, 155, 155, 166, 166, 167, 175, 175, 176, 178, 178, 182], "ζ = 1/2*": [28, 28, 50, 71, 71, 86, 86, 86, 89, 93, 93, 105, 108, 108, 115, 116, 120, 120, 125, 133, 137, 138, 139, 139, 156, 156, 162, 165, 165, 168, 174, 174, 177, 177, 178, 182], "ζ = 1": [52, 52, 52, 52, 84, 84, 84, 84, 91, 91, 93, 93, 111, 111, 112, 112, 120, 120, 130, 130, 132, 132, 140, 140, 158, 158, 164, 164, 167, 167, 173, 173, 177, 177, 181, 181]}}, "density_of_states": {"bin_width_cm-1": 10, "percent_of_modes": [0, 0, 0, 1, 1, 2, 4, 7, 7, 4, 6, 12, 9, 9, 3, 8, 11, 11, 3]}, "mean_frequency_cm-1": 124, "mean_frequency_by_element_cm-1": {"Hf": 124, "Pt": 121, "In": 144, "Bi": 113}, "debye_temperature_of_the_mean_frequency_K": 238, "widest_gap_cm-1": 0, "zero_point_energy_meV_per_atom": 23.1, "vibrational_free_energy_meV_per_atom": {"50 K": 22, "100 K": 17, "200 K": -7, "298 K": -43, "600 K": -196, "1000 K": -460}, "vibrational_entropy_J_per_K_mol_atoms": {"50 K": 4.9, "100 K": 15.2, "200 K": 30.1, "298 K": 39.6, "600 K": 56.7, "1000 K": 69.4}, "isochoric_heat_capacity_J_per_K_mol_atoms": {"50 K": 10.1, "100 K": 19.0, "200 K": 23.2, "298 K": 24.1, "600 K": 24.7, "1000 K": 24.9}, "isochoric_specific_heat_at_298_K_J_per_g_K": 0.135, "mean_on_site_force_constant_N_per_m": {"Hf": 173, "Pt": 186, "In": 150, "Bi": 174}, "rms_displacement_along_one_axis_at_298_K_Å": {"Hf": 0.065, "Pt": 0.067, "In": 0.072, "Bi": 0.068}, "rms_displacement_along_one_axis_at_0_K_Å": {"Hf": 0.029, "Pt": 0.029, "In": 0.034, "Bi": 0.029}, "rms_displacement_by_axis_at_298_K_Å": {"Hf": {"c": 0.065, "perpendicular to c": 0.065}, "Pt": {"c": 0.067, "perpendicular to c": 0.067}, "In": {"c": 0.07, "perpendicular to c": 0.072}, "Bi": {"c": 0.069, "perpendicular to c": 0.067}}}, "structure": {"cell": {"a": 6.408, "c": 12.845}, "sites": [["Hf", "8c", 0, 0, 0.2445], ["Pt", "8d", 0.2455, 0.25, 0.125], ["In", "4a", 0, 0, 0], ["Bi", "4b", 0, 0, 0.5]], "relaxed_in": "r²SCAN", "starting_structure": "a calculated one from the Open Quantum Materials Database"}, "ground_state": {"method": "r²SCAN", "program": "dft", "energy_above_hull_meV_per_atom": 0, "magnetic_order": "none"}, "notes_on_the_results": {"notes": ["The optical frequencies at Γ are without the shift of the longitudinal modes, which takes none above the highest.", "The zone's boundary is listed only where a wave doubles the cell. The softest mode there has 39% of its kinetic energy on Pt, 27% on Hf, 22% on Bi and 12% on In, and moves the atoms mostly perpendicular to c.", "The spectrum has no gap wider than 6 cm⁻¹."]}, "run_times": {"this_property": ["r²SCAN single point (12 atoms, 256 k-points): 49 s on 4 vCPUs (AMD EPYC).", "r²SCAN single point, 45 runs: from 23 s (12 atoms, 256 k-points) to 2.1 min (24 atoms, 128 k-points) on 16 vCPUs, summing to 58 min.", "r²SCAN DFPT permittivity and Born charges with their ground state (12 atoms, 5×5×5 k-mesh, further k-points of its own for the field's response): 52 s on 16 vCPUs (AMD EPYC).", "phonopy, phonon spectrum and thermal properties from given force constants (12 atoms): 5 s on 4 vCPUs (Intel Xeon).", "phonopy, phonon density of states from given force constants (12 atoms): 2 s on 4 vCPUs (Intel Xeon).", "phonopy, phonon dispersion from given force constants (12 atoms): 2 s on 4 vCPUs (Intel Xeon).", "Together these used 16 vCPU-hours."]}}